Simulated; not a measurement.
{"formula": "In7AlAs8", "space_group": "F-43m", "property": "point defect", "of": {"defect": "interstitial H"}, "method": {"name": "DD-RSH-CAM supercell at one k-point, with the atoms held where r²SCAN+rVV10 left them after a search in PBEsol, and corrected for its size", "program": "VASP 6.6.1, with our DFT code for the band gap and the permittivities, and pydefect 0.10.1 for the correction", "known_error": "Hydrogen's levels were 0.13 eV from measured ones on average in eight semiconductors."}, "notes": ["Those differ slightly, which adds to the error of any difference between the runs, and can by itself fail a check.", "Charges from +1 to −1 were calculated, in a supercell of 64 atoms whose images lie 12.1 Å apart. There, at one mean-value k-point, away from Γ, VASP relaxed 13 defect structures with PBEsol, and then, with r²SCAN+rVV10, the best at each charge that the defect held. A relaxation stops, often at its first step in the second functional, once it is predicted to gain under 4 meV more in the first or 8 meV in the second, and that gain is counted. One that runs out of steps may have up to 50 meV left. The size correction (after Kumagai and Oba) uses a static permittivity of 13.7, from our DFT code's perturbation theory with r²SCAN. That functional gives this crystal a direct gap of only 0.43 eV, so the permittivity is a rough one, from a coarse k-mesh that avoids the points of high symmetry.", "A shallow level's depth isn't the hybrid's own, since the model takes its mass and permittivity from the study in r²SCAN."], "caution": "Some of these results are doubtful; see the notes after them.", "values": {"host_band_gap_eV": 0.78, "stable_charges": [1, 0], "transition_levels": [{"charges": "+1/0", "above_valence_band_eV": 0.78, "below_conduction_band_eV": 0.0, "kind": "shallow donor"}]}, "structure": {"cell": {"a": 12.055}, "sites": [["In", "4a", 0, 0, 0], ["In", "24g", 0.0007, 0.25, 0.25], ["Al", "4b", 0.5, 0.5, 0.5], ["As", "16e", 0.3804, 0.3804, 0.3804], ["As", "16e", 0.875, 0.875, 0.875]], "relaxed_in": "r²SCAN+rVV10", "starting_structure": "an ordered model of a disordered alloy, made by putting other elements into a structure from the Materials Project or the Crystallography Open Database and relaxing it with the learned potential PET-OMat"}, "ground_state": {"method": "r²SCAN+rVV10", "program": "our DFT code", "energy_above_hull_meV_per_atom": 8, "magnetic_order": "none"}, "notes_on_the_results": {"notes": ["VASP then ran DD-RSH-CAM on two of the defect's structures and on the perfect cell, with the atoms held. Those are the states that were stable in r²SCAN or might become so, and the hybrid hasn't tested any other charge. The valence-band top is the perfect cell's highest level, moved by r²SCAN's step from its k-point to the true top, and the gap of 0.8 eV is DD-RSH-CAM's by our DFT code. DD-RSH-CAM's share of exact exchange falls from 100% at short range to 8% at long range, which is the inverse of the crystal's electronic permittivity, and is half way between at 0.4 Å.", "As the Fermi level rises through the gap, the defect's charge goes from +1 to 0. (+1/0) is shallow: no deeper state of its electron was found, and a hydrogen-like model with a calculated band mass of 0.059 free-electron masses binds it by under 0.01 eV. No negative state was found to be stable in the gap (though the crossing (+1/−1) lies only 0.07 eV inside the conduction band).", "Counting from the valence-band top, the study from r²SCAN+rVV10's energies, in HSE06's gap of 0.7 eV, has (+1/−1) at 0.69 eV. That puts (+1/−1) 0.01 eV below HSE06's conduction-band bottom.", "At a charge of +1, it has 1 As at 1.54 Å.", "Only its likeliest places were calculated, so a lower one may have been missed. With so narrow a gap in r²SCAN the bands are far from parabolic, so the band mass is rough, and so is a shallow level's depth. Only the nearest neighbours are listed, so longer bonds may be left out.", "The remaining notes are on the crystal's structure and ground state.", "In r²SCAN+rVV10, a gap as narrow as this crystal's is often half the real one, or less."]}, "run_times": {"this_property": ["Our DFT code, r²SCAN DFPT permittivity and Born charges with their ground state (16 atoms, 5×5×5 k-mesh, 5×5×5 k-mesh for the density and further k-points of its own for the field's response): 87 s on 16 vCPUs (AMD EPYC).", "Our DFT code, RPA@r²SCAN dielectric matrix at one q-point with its ground state (16 atoms, 1 k-point, 1,827 empty bands, 150 eV screening cutoff): 40 s on 16 vCPUs (AMD EPYC).", "Our DFT code, DD-RSH-CAM single point (16 atoms, 4×4×4 k-mesh): 1.8 min on 16 vCPUs (AMD EPYC).", "Our DFT code, r²SCAN single point, 2 runs (16 atoms): 6 s (3×3×3 k-mesh) and 12 s (5×5×5 k-mesh) on 4 vCPUs (AMD EPYC).", "Our DFT code, r²SCAN single point with band energies (16 atoms, 4×4×4 k-mesh, bands at 32 k-points): 15 s on 16 vCPUs (AMD EPYC).", "Our DFT code, r²SCAN single point with band energies, 2 runs (16 atoms, 4×4×4 k-mesh): 10 s (bands at 2 k-points) and 15 s (bands at 4 k-points) on 4 vCPUs (AMD EPYC).", "Our DFT code, HSE06 single point (16 atoms, 4×4×4 k-mesh): 91 s on 16 vCPUs (AMD EPYC).", "Our DFT code, r²SCAN DFPT permittivity and Born charges with their ground state (16 atoms, 3×3×3 k-mesh): 1.9 min on 16 vCPUs (AMD EPYC).", "Our DFT code, r²SCAN DFPT Γ-point phonons with their ground state (16 atoms, 3×3×3 k-mesh): 11 min on 16 vCPUs (AMD EPYC).", "pydefect, finite-size charge corrections, 15 runs: 2 to 3 s each on 4 vCPUs, summing to 39 s.", "Its runs, timed or not, include those on the perfect crystal, and the semilocal search for the defect's structures."]}}